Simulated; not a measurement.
{"material": "amorphous SiO₂/largely crystalline HfO₂ with an oxide layer of 50% Ba and 50% Nb", "family": "dipole layers between amorphous silica and largely crystalline hafnia", "design": {"dopant": "Ba", "codopant": "Nb", "share": 50}, "added_cations_1e14_per_cm2": {"Ba": 3.63, "Nb": 3.63}, "method": "Learned potentials made this structure. NEP89 quenched the two films, and PET-MAD relaxed them, and then, with every mass set to 25 u, melted the middle of the stack at 5000 K, held it at 3200 K for 4.5 ps, cooled it to 1400 K in 9 ps and then to 100 K, and relaxed it. r²SCAN at 500 eV (PAW, Γ point, dipole correction) then relaxed it for up to 12 steps, towards 0.12 eV/Å. Atoms tagged 0 stayed where the potentials put them, and those tagged 2 moved as one body. The undoped stacks' and crystalline oxides' values were calculated beforehand in the DFT code, with the same PAW files. A threshold shift is the vacuum step of a blank, which is the same stack with a layer of HfO₂, less this stack's.", "check_against_measurements": "This method missed its check: for six elements, differences between mean shifts were 0.32 V off, where 0.25 was allowed and predicting no change gives 0.44. That supports a large change's direction, and not its size. The other quantities are unchecked. No measured shift was compared for Ba. No measured shift was compared for Nb.", "limits": "There is no silicon channel, gate metal or fixed charge, and the layer was put at the interface by hand. The potentials have no explicit long-range electrostatics. PET-MAD's energies favour large dipoles more than r²SCAN's do, so it probably exaggerates differences between layers. The slab's free faces can set its gap. The melt's height is fixed by an assumed volume for each oxide, which the added thickness mostly repeats.", "note": "This is one small glass. Its step scatters from glass to glass by 0.6 to 1.2 V, depending on the layer, so only the mean of many is a prediction. A state's shares are as the DFT code divides it among the atoms, and another division would give other shares.", "zero_of_the_shifts": "The blank only adds HfO₂ to HfO₂, which should shift nothing, yet its vacuum step lies 0.26 ± 0.05 V from that of the stack with no layer, for an unknown cause. So the zero of these shifts is unsure by about that much, and those from the blank were mostly more negative than the measured ones.", "threshold_shift_of_all_cells_V": {"mean": -0.804, "standard_error": 0.074, "cells": 128, "mean_from_the_stack_with_no_layer": -0.539}, "r2SCAN": {"vacuum_step_hafnia_less_silica_eV": -0.714, "slab_gap_eV": 3.42, "highest_filled_state_shares": {"Si": 0.04, "O": 0.94, "Hf": 0.0, "Ba": 0.02, "Nb": 0.0}, "lowest_empty_state_shares": {"Si": 0.0, "O": 0.34, "Hf": 0.06, "Ba": 0.01, "Nb": 0.59}, "threshold_shift_V": -0.912, "largest_force_left_eV_per_angstrom": 0.071, "dopants": {"Ba": {"effective_coordination_number": 5.5, "oxygen_bond_angstrom": 2.718, "share_of_its_oxygens_on_Si": 0.52, "share_of_its_oxygens_on_Hf": 0.52}, "Nb": {"effective_coordination_number": 4.7, "oxygen_bond_angstrom": 1.918, "share_of_its_oxygens_on_Si": 0.2, "share_of_its_oxygens_on_Hf": 0.7}}, "Si_O_Si_bridges": 42, "oxygens_on_one_Si": 12, "O_O_bonds": 0}, "structure_from_the_learned_potentials": {"cell_angstrom": [10.5, 10.5, 30.0], "elements": "Si Si O O Si O O Si O Si Si Si O O O O Si Si O O O O Si O O O O O Si O Si O O O O O Si O Si O Si O O O O O O O O O Si O Si Si Si Si O Si O O O O O Si Si O O O O O O Si O O O O O O Hf O O O O O Hf O O Hf O Hf O O Hf O O O Hf Hf O Hf Hf O O Hf O O O O Hf Hf O Hf Hf Hf O O O O Hf O O O O O O O Hf O Hf Hf O O Hf O O O O Hf Hf Hf O Hf O O O O Ba Nb O O Nb Ba Ba Ba O O O O O Nb O O O O O Nb", "tags": "1001111011100101110100101010010110101001110001111110100011100001001110101122122121122222211111211212222112122221212111122211111121222121212111221111111111111111111111", "positions_angstrom": [[8.474, 2.313, 11.461], [10.06, 7.42, 6.399], [2.42, 7.739, 7.537], [3.656, 8.402, 9.975], [9.91, 0.008, 17.652], [0.652, 3.451, 9.551], [4.603, 2.895, 11.972], [6.4, 3.985, 6.945], [5.432, 10.196, 10.632], [3.128, 2.627, 12.773], [7.639, 0.075, 16.026], [7.18, 6.887, 6.092], [9.618, 8.591, 7.45], [2.598, 9.514, 14.851], [2.889, 2.609, 8.461], [0.484, 9.656, 10.061], [0.531, 3.341, 11.154], [7.714, 4.569, 9.71], [6.654, 5.325, 6.002], [7.884, 3.089, 12.75], [2.307, 5.9, 5.741], [6.117, 7.909, 5.362], [4.954, 4.409, 11.352], [0.992, 3.598, 6.935], [4.034, 4.473, 10.056], [8.722, 7.001, 5.533], [10.482, 4.759, 11.686], [6.251, 1.048, 8.509], [8.091, 9.01, 7.815], [4.031, 1.643, 16.236], [3.432, 8.661, 8.387], [2.71, 0.396, 10.615], [0.59, 9.555, 18.232], [0.709, 1.144, 8.382], [3.357, 3.537, 14.081], [4.889, 4.062, 7.514], [9.613, 6.08, 11.334], [2.571, 5.163, 8.216], [4.986, 8.916, 5.987], [0.062, 7.368, 11.265], [1.587, 0.11, 9.38], [1.188, 9.518, 12.573], [0.806, 8.001, 5.494], [0.138, 6.085, 7.159], [6.625, 2.439, 6.364], [7.996, 1.665, 15.857], [10.087, 2.084, 11.636], [9.059, 9.326, 12.059], [8.475, 3.237, 10.145], [8.694, 5.844, 9.987], [3.876, 9.756, 10.892], [2.778, 10.134, 8.38], [0.012, 9.021, 11.539], [1.266, 2.675, 8.27], [3.678, 4.028, 8.581], [6.469, 0.862, 6.884], [6.432, 4.69, 10.727], [2.536, 9.973, 13.36], [2.954, 1.103, 13.247], [7.447, 4.266, 8.144], [7.717, 10.283, 6.828], [4.834, 8.659, 7.593], [3.55, 8.438, 5.3], [6.75, 0.24, 9.842], [1.484, 5.181, 6.99], [7.299, 7.582, 7.578], [2.358, 6.208, 14.586], [7.701, 9.52, 9.316], [10.362, 1.504, 17.329], [5.354, 0.035, 5.959], [3.825, 9.355, 12.457], [2.321, 7.546, 5.922], [6.428, 9.393, 19.632], [6.422, 4.405, 14.614], [3.729, 4.274, 24.649], [6.174, 7.768, 24.696], [6.656, 7.648, 17.294], [6.494, 6.016, 22.884], [7.611, 0.768, 23.164], [5.089, 4.037, 20.465], [3.773, 6.013, 22.688], [0.225, 4.231, 17.456], [2.675, 8.064, 21.035], [9.028, 9.516, 22.687], [7.611, 4.267, 23.17], [8.982, 7.768, 24.645], [3.728, 0.769, 24.639], [2.362, 7.765, 23.166], [6.169, 0.763, 24.689], [9.172, 3.085, 16.855], [5.108, 0.954, 20.323], [4.419, 4.596, 16.303], [8.866, 9.53, 20.52], [5.706, 5.758, 18.588], [8.976, 0.77, 24.641], [8.748, 8.029, 18.959], [6.328, 5.797, 16.405], [10.276, 6.016, 24.273], [5.229, 7.454, 20.437], [2.362, 4.267, 23.17], [5.027, 9.514, 24.268], [6.493, 2.518, 22.882], [1.248, 9.516, 22.886], [1.308, 4.535, 19.083], [8.684, 0.088, 18.743], [6.173, 4.263, 24.7], [8.017, 5.822, 19.489], [9.021, 2.521, 22.688], [5.025, 6.014, 24.276], [2.359, 0.768, 23.169], [3.772, 2.524, 22.69], [9.59, 6.494, 20.571], [7.614, 7.766, 23.17], [3.727, 2.424, 20.602], [1.243, 6.015, 22.879], [10.428, 0.556, 20.6], [3.312, 9.562, 19.075], [9.079, 9.801, 16.391], [9.321, 2.376, 20.666], [8.98, 4.274, 24.646], [3.775, 9.514, 22.684], [1.242, 2.516, 22.879], [2.798, 2.806, 18.729], [7.579, 4.39, 17.242], [2.571, 4.238, 21.018], [7.877, 7.769, 21.149], [1.48, 9.607, 20.12], [7.795, 0.819, 21.028], [10.275, 9.515, 24.275], [4.028, 5.78, 20.386], [0.924, 7.764, 24.696], [0.918, 0.768, 24.698], [5.024, 2.516, 24.275], [10.368, 4.063, 20.447], [0.923, 4.264, 24.696], [5.642, 2.612, 18.308], [3.732, 7.767, 24.638], [4.466, 9.375, 20.63], [10.273, 2.517, 24.273], [6.875, 4.165, 19.32], [2.994, 5.617, 18.781], [6.759, 0.868, 19.035], [6.498, 9.515, 22.876], [9.022, 6.018, 22.688], [2.577, 0.71, 21.047], [1.978, 3.126, 11.796], [10.151, 7.094, 16.828], [6.87, 7.45, 19.15], [4.573, 5.494, 12.489], [6.489, 0.1, 17.214], [3.89, 5.451, 14.371], [4.223, 9.136, 16.572], [6.974, 8.334, 12.888], [5.886, 1.833, 14.112], [9.424, 3.956, 14.997], [8.192, 2.546, 18.906], [5.076, 6.797, 15.087], [8.512, 6.086, 12.563], [7.999, 6.307, 15.212], [4.101, 3.014, 17.314], [7.764, 3.849, 21.087], [0.466, 6.329, 19.183], [6.876, 9.995, 14.744], [10.5, 8.334, 20.834], [7.511, 1.067, 11.022], [8.142, 4.788, 14.008]]}, "structure_after_r2SCAN": {"cell_angstrom": [10.5, 10.5, 30.0], "elements": "Si Si O O Si O O Si O Si Si Si O O O O Si Si O O O O Si O O O O O Si O Si O O O O O Si O Si O Si O O O O O O O O O Si O Si Si Si Si O Si O O O O O Si Si O O O O O O Si O O O O O O Hf O O O O O Hf O O Hf O Hf O O Hf O O O Hf Hf O Hf Hf O O Hf O O O O Hf Hf O Hf Hf Hf O O O O Hf O O O O O O O Hf O Hf Hf O O Hf O O O O Hf Hf Hf O Hf O O O O Ba Nb O O Nb Ba Ba Ba O O O O O Nb O O O O O Nb", "tags": "1001111011100101110100101010010110101001110001111110100011100001001110101122122121122222211111211212222112122221212111122211111121222121212111221111111111111111111111", "positions_angstrom": [[8.599, 2.204, 11.376], [10.06, 7.42, 6.399], [2.42, 7.739, 7.537], [3.655, 8.382, 9.966], [10.278, -0.27, 17.534], [0.749, 3.455, 9.589], [4.638, 2.713, 11.928], [6.4, 3.985, 6.945], [5.424, 10.19, 10.609], [3.211, 2.469, 12.824], [7.964, -0.156, 15.938], [7.18, 6.887, 6.092], [9.618, 8.591, 7.45], [2.69, 9.302, 14.849], [2.889, 2.609, 8.461], [0.517, 9.592, 10.047], [0.641, 3.261, 11.186], [7.759, 4.446, 9.713], [6.654, 5.325, 6.002], [8.084, 2.994, 12.678], [2.307, 5.9, 5.741], [6.117, 7.909, 5.362], [4.993, 4.24, 11.354], [0.992, 3.598, 6.935], [4.06, 4.43, 10.069], [8.722, 7.001, 5.533], [10.517, 4.645, 11.732], [6.251, 1.048, 8.509], [8.091, 9.01, 7.815], [4.465, 1.312, 16.135], [3.432, 8.661, 8.387], [2.706, 0.369, 10.621], [0.97, 9.285, 18.114], [0.709, 1.144, 8.382], [3.572, 3.316, 14.144], [4.889, 4.062, 7.514], [9.679, 5.98, 11.327], [2.571, 5.163, 8.216], [4.986, 8.916, 5.987], [0.142, 7.254, 11.201], [1.585, 0.096, 9.384], [1.25, 9.35, 12.565], [0.806, 8.001, 5.494], [0.138, 6.085, 7.159], [6.625, 2.439, 6.364], [8.316, 1.431, 15.743], [10.209, 1.951, 11.528], [9.113, 9.196, 12.02], [8.553, 3.097, 10.037], [8.733, 5.719, 10.006], [3.879, 9.732, 10.889], [2.778, 10.134, 8.38], [0.073, 8.902, 11.512], [1.266, 2.675, 8.27], [3.678, 4.028, 8.581], [6.469, 0.862, 6.884], [6.482, 4.483, 10.733], [2.582, 9.821, 13.381], [2.924, 0.961, 13.274], [7.447, 4.266, 8.144], [7.717, 10.283, 6.828], [4.834, 8.659, 7.593], [3.55, 8.438, 5.3], [6.746, 0.218, 9.835], [1.484, 5.181, 6.99], [7.299, 7.582, 7.578], [2.574, 5.961, 14.79], [7.696, 9.5, 9.311], [10.712, 1.222, 17.172], [5.354, 0.035, 5.959], [3.878, 9.286, 12.439], [2.321, 7.546, 5.922], [6.845, 9.124, 19.586], [6.711, 4.199, 14.601], [4.193, 3.977, 24.578], [6.638, 7.472, 24.626], [6.97, 7.417, 17.272], [6.958, 5.72, 22.814], [8.075, 0.472, 23.094], [5.508, 3.748, 20.399], [4.237, 5.716, 22.618], [0.614, 3.927, 17.366], [3.124, 7.781, 20.948], [9.492, 9.219, 22.617], [8.076, 3.971, 23.1], [9.446, 7.472, 24.574], [4.192, 0.472, 24.569], [2.826, 7.469, 23.095], [6.633, 0.467, 24.619], [9.53, 2.825, 16.762], [5.544, 0.684, 20.279], [4.755, 4.313, 16.307], [9.312, 9.244, 20.44], [6.085, 5.49, 18.568], [9.44, 0.474, 24.57], [9.154, 7.744, 18.885], [6.644, 5.555, 16.412], [10.74, 5.719, 24.203], [5.664, 7.178, 20.412], [2.827, 3.971, 23.1], [5.491, 9.217, 24.197], [6.957, 2.222, 22.811], [1.712, 9.22, 22.816], [1.709, 4.25, 18.988], [9.098, -0.19, 18.67], [6.637, 3.967, 24.629], [8.395, 5.547, 19.446], [9.485, 2.225, 22.617], [5.489, 5.718, 24.205], [2.823, 0.472, 23.098], [4.236, 2.228, 22.619], [9.996, 6.22, 20.478], [8.078, 7.469, 23.099], [4.153, 2.149, 20.535], [1.708, 5.719, 22.808], [10.88, 0.265, 20.497], [3.751, 9.274, 18.975], [9.397, 9.548, 16.282], [9.751, 2.077, 20.587], [9.444, 3.977, 24.575], [4.24, 9.217, 22.613], [1.706, 2.22, 22.808], [3.191, 2.495, 18.655], [7.927, 4.134, 17.185], [3.009, 3.948, 20.946], [8.318, 7.494, 21.08], [1.912, 9.32, 20.006], [8.247, 0.531, 20.957], [10.739, 9.219, 24.204], [4.444, 5.513, 20.322], [1.388, 7.467, 24.625], [1.382, 0.472, 24.627], [5.488, 2.22, 24.204], [10.828, 3.73, 20.365], [1.387, 3.968, 24.626], [6.02, 2.324, 18.24], [4.196, 7.47, 24.568], [4.889, 9.11, 20.562], [10.738, 2.22, 24.202], [7.283, 3.881, 19.27], [3.377, 5.365, 18.738], [7.174, 0.59, 18.983], [6.962, 9.218, 22.806], [9.486, 5.722, 22.617], [3.04, 0.39, 20.968], [2.05, 3.082, 11.912], [10.607, 6.837, 16.68], [7.26, 7.182, 19.107], [4.678, 5.291, 12.541], [6.878, -0.158, 17.175], [4.105, 5.221, 14.466], [4.552, 8.975, 16.454], [7.046, 8.132, 12.852], [6.194, 1.646, 13.98], [9.728, 3.756, 14.913], [8.6, 2.272, 18.818], [5.338, 6.553, 15.114], [8.617, 6.02, 12.574], [8.298, 6.098, 15.23], [4.486, 2.676, 17.239], [8.214, 3.554, 21.01], [0.828, 6.021, 19.066], [7.117, 9.785, 14.69], [10.946, 8.043, 20.725], [7.548, 1.0, 11.02], [8.41, 4.628, 13.994]]}, "run_times": ["melt and quench of 2 cells with the learned potential PET-MAD, 64 runs (166 atoms): 2,887 to 5,037 s each on 4 vCPUs (AMD EPYC, Intel Xeon).", "r²SCAN relaxation, 128 runs (166 atoms): 111 to 1,310 s each on 16 vCPUs (AMD EPYC, Intel Xeon).", "HSE06 single point, 4 runs (166 atoms): 377 to 458 s each on 16 vCPUs (AMD EPYC)."]}